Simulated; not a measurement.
{"film": "Ir", "face": "Ir(100)", "precursor": "Ir(EtCp)(chd)", "co_reactants": ["N2H4"], "abbreviations": {"EtCpH": "1-ethylcyclopentadiene, C7H10", "EtCp": "ethylcyclopentadienyl, C7H9", "chd": "1,3-cyclohexadiene, C6H8", "C6H6": "benzene, C6H6"}, "about": "A calculated cycle of thermal atomic layer deposition (ALD), in growth on one face of the film itself, so it says nothing of nucleation on another material. Its values are calculated, and use a measurement only where they say so. The precursor and the process may never have been tried, and volatility wasn't calculated. * marks an adsorbed species, (g) a gas and (s) a solid. Formulas show which atoms are joined, and no multiple bonds.", "caveat": "In rev-vdW-DF2's tests of this slab with Cl, CO and an adatom, a finer k-mesh than the energies' moved an energy of adsorption by up to 0.009 eV (0.5%), a wider cell (where the site was the same) by 0.02 eV (0.9%), and more held layers by 0.06 eV (3.3%), where the percentages are of those energies' mean size. This face is as it was cut. A real clean Ir(100) takes on a denser, nearly hexagonal top layer, which many adsorbates undo, and which wasn't calculated.", "series": ["Thermal ALD on Ir(100) with N2H4, in which the metal's precursor changes", "Thermal ALD on Ir(100) from Ir(EtCp)(chd), in which the co-reactant changes", "Thermal ALD from Ir(EtCp)(chd) and N2H4, in which the film or its face changes"], "conditions": "Ir(EtCp)(chd) at 10 Pa for 2 s, then N2H4 at 100 Pa for 10 s, each followed by 5 s in vacuum.", "method": {"slab": "The slab was cut from the crystal at rev-vdW-DF2's lattice (a = 3.859 Å), and is 7.7 Å thick, with its lowest 60% of atoms held. In rev-vdW-DF2 its surface energy is 22% above that of the lowest face that was tried, (111).", "dft": "Plane-wave PAW DFT in our DFT code. Each adsorbed fragment and each step was calculated alone on a slab about 11 to 14 Å wide. Learned potentials proposed poses and paths, and rev-vdW-DF2 gave the structures and the adsorbates' harmonic vibrations. r²SCAN+rVV10, optB88-vdW and RPBE are single points on those. optB88-vdW is close kin to rev-vdW-DF2, so their agreement shows little. RPBE has no dispersion, and can leave a molecule unbound on those structures, which acts as a false barrier to its landing, so its kinetics means little for bulky precursors.", "network": "The steps were listed by rule: the loss of each ligand, the scissions of small fragments, chosen transfers of H and of ligands, and the ways to volatile products. A step outside that list may be faster. A metal complex or silane that any of our cycles doses is taken only in the pose in which it lands, even where a step makes it on the face. Some have a form that is lower by 0.2 to about 2 eV, so such a step can be far too slow. A larger ligand breaks down only by the one or two routes that a rough search with the learned potential PET-MAD found easiest, and takes H in one order. That choice matters: for one Ru precursor, adding other cycles' carbon fragments cut the growth 7 to 600 times, and the precursor's own deposition thousands of times.", "rates": "Harmonic transition-state theory, on the adsorbates' own modes less a saddle's lowest, with those under 50 cm⁻¹ raised to that, and ideal gases with their full entropy. There's no tunnelling, and equivalent paths count once. Diffusion and a molecule's landing in its adsorbed state are assumed to have no barrier. An atom joins or leaves a solid, with no barrier, as a bare adatom. On a flat face a lone one usually lies well above the solid, so the last ligand may leave more easily at a real step or island. A metal atom can also do so with one of the face's O, as at a kink, and in a further run with one halogen. Either can give etching, which may or may not be real. Where DFT's layers of a compound film's own elements, or of Al or Zn, gather into islands, atoms also pass straight between those and the solids, which can speed etching as well as growth, though a step's values are a lone adatom's. Other atoms first have to leave theirs.", "simulation": "Our own mean-field rate equations, with 15 sites a nm² and nothing fitted to measurements, ran from the clean face for up to 100 cycles. Residues can go on building up for thousands, so even a growth that isn't marked as still changing may later fall, or stop. By-products never return, one with a metal, Si or B but no C or H leaves no faster than its vapour pressure in that functional allows (where it isn't also a reactant, and the calculated solids and 100 Pa of O2 can make it up; RPBE's is often many powers of ten above the others', and can give false etching), and the face keeps its structure. In a cycle, residues stay on top and block the face, and a solid that their chemical potentials favour is only noted. The precursor was also run by itself, on the steps that all its cycles on this face share, and once more with its metal's carbides, nitrides, oxides and phosphides free to grow and one atomic layer of the film within reach. Any carbon of its own can also become graphite, with no barrier, in a third such run, and in no other. In those three its own O, and its N except on a nitride, are crowded as its other fragments are. No other solid has a surface of its own, so the model can miss the growth of an oxide that ends a real window. The cycles ended sooner only where they repeated exactly, or were very slow to integrate. Any others are marked as still changing if their deposit varied by over 5% plus 0.005 atoms a nm² in the last 30, unless they swing. A swing's mean can depend on the time steps. Bare foreign adatoms that are under 1e-20 a site name no solid, unless the face also holds islands of them, or bare carbon chains.", "crowding": "A fragment's binding weakens as in DFT's layers of it, or of one with the same two or more atoms other than H, and steeply beyond the densest, which a small cell can make too sharp for a large ligand. Any other, and NH3, is raised by the layer's spreading pressure times its van der Waals footprint, and if it's volatile by at most its binding. Any attraction in DFT's layers is left out, unless single atoms gather into islands. A gas with a calculated vapour pressure counts as volatile above 1e-4 Pa, a sharp switch that can itself start or stop the growth. Only this cycle's own layers lend their curves, so another cycle on this face may crowd the same fragment differently. A molecule that may lie on top of the layer takes almost no room, so one that evaporates slowly can pile up past a layer. A metal complex's saddle is raised as its reactants are, and any other by the mean of its two sides. There are no hydrogen bonds between unlike species, so NH3 and H2O are hindered too much. In 5678 of our rev-vdW-DF2 calculations of a fragment or a saddle in a layer of another, made after this rule was chosen, the mean rise was 0.52 eV, and 0.80 eV by this rule, whose mean error was 0.50 eV (77% of the rises' mean size). 40% of those layers were of O, CO, Cl or F, and 75% on pure metals. A full layer can jam, since a step's products need their whole size in it, which can give a false lack of growth. Growth can be very sensitive to those sizes: making one residue 7% smaller cut one cycle's a hundredfold, and giving fragments that differ only in H their own sizes, in place of one, moved some onsets by over 200 K, in several functionals alike. The model also assumes that H crowds only H, that bare metal atoms crowd only each other, that a co-reactant's own O, N, halogen, Si, B, Al or Zn species crowd only each other (but for O beside a halide or oxide precursor), and that all the rest crowd each other. In DFT's layers those groups do crowd each other. The assumption stands in for a real layer's defects and for reactions on top of it, so the groups' amounts can add up to more than a real face holds. One further run has a single group. Where a layer was calculated in two cells, and its lone fragment binds more strongly in the wider one than in the narrower, that gain is left out, as is any smaller repulsion."}, "checks_against_measurements": ["This model missed our pass mark against published processes (70% of each outcome right, and temperatures within 50 K, better than guessing their median and 75% in order). So did an earlier version, whose cases guided its changes. It ran at its own doses, on flat faces, and is fitted to no case, but wasn't built blind to any. Growth counted, self-limited or not, at any temperature that the paper tried, unless one foreign solid stayed favoured. The figures are rev-vdW-DF2's. Its new cases are too few for a pass. Of 6 processes that grew the metal, it grew it in 3, but all of those are just old cases with one more dose. In 6 that grew an oxide or a nitride, it grew no metal, but nothing else either. For 7 precursors, its temperatures of decomposition were a mean 219 K from the published ones (42% of the absolute temperature; +162 K with its sign), or 120 K (23%; +40 K) if their carbon can become graphite, against 85 K for guessing their median. Many of the published ones are only upper bounds, and one is disputed. On the old cases, which are no test of the changes, it grew the metal in 19 of the 24 that did (RPBE in 4, and rev-vdW-DF2 in 2 if every adsorbate crowds every other), and wrongly in 3 of the 11 that didn't. It was off by 78 K (16%; +58 K) in 18 lowest reported temperatures of growth, against 47 K for guessing, and by 267 K (50%; +255 K) in 8 of decomposition, or 126 K (24%; +37 K) with graphite, against 86 K. Temperatures outside 50 to 650 °C count as those ends, and without graphite 9 of the 15 precursors didn't decompose below 650 °C. Most of the processes that grew the metal burn the ligands of Ru, Rh or Ir, and none confirms the model's growth from a chloride, or of a silicide or an aluminide.", "The model also missed our pass mark on published processes for Co, Cu, Ni, Pt, W and four nitrides, with no silicide or aluminide among them. They were listed beforehand, but the model was then changed after runs on closely related cycles, and a few weren't calculated. In rev-vdW-DF2 it grew the metal in 13 of 15 that did (7 if every adsorbate crowds every other, and 4 in RPBE), though two of those were only a Cu precursor's own decomposition. The count stayed at 13 until more of nitrogen's steps were added, which made it 14, but that came after these results had been seen, so the gain is no test. It grew the metal in just 2 of 12 more that had been set aside as poorer tests. It grew a conducting nitride in 2 of 10 that did, and only from 450 °C. Of 28 that gave an oxide, another nitride or nothing, it wrongly grew the conductor in 11 (4 with that crowding), and nothing in 14. With O₂ or O₃ as the only co-reactant, all 12 processes of Co, Cu, Ni and W really gave oxides, but it gave the metal in 7. It was off by a mean 122 K (23% of the absolute temperature; +89 K with its sign) in 11 lowest reported temperatures of growth, most of all on the nitrides, against 79 K for guessing their median. In 11 temperatures of decomposition, many only bounds and none on Cu or Ni, it was off by 264 K (51%; +264 K), or 135 K (26%; +84 K) with graphite, against 66 K. Those figures count as 650 °C the 2 that didn't grow below that, and the 7 that didn't decompose (1 with graphite).", "Against the tabulated enthalpies of 26 whole reactions of 12 precursors (halides, carbonyls and RuO₄), for each molecule of precursor, the mean absolute error was 1.57 eV (47% of the mean size) in rev-vdW-DF2, 1.59 (47%) in r²SCAN+rVV10, 1.94 (57%) in optB88-vdW and 1.76 (52%) in RPBE. Every one was too far uphill in every method, so the methods' spread doesn't show this error. VASP repeated three of them in all but RPBE, and was a further 0.05 to 0.36 eV uphill (2% to 13% of the error). In rev-vdW-DF2, 93 differences between them of over 0.3 eV (5.1 on average) were 15% off, and 95% had the right sign. So rev-vdW-DF2 missed our pass mark (0.5 eV and 15%). For 3 that burn two precursors' ligands, the mean absolute error was 5.53 eV (8.9% of the mean size) in rev-vdW-DF2, 4.46 (7.1%) in r²SCAN+rVV10, 5.67 (9.1%) in optB88-vdW and 4.88 (7.8%) in RPBE. So rev-vdW-DF2 missed our pass mark (the same).", "Against 15 barriers of small molecules on Ru, Rh, Ir and NiAl, derived from measurements (three are those of functionals that match molecular beams, one of them RPBE), the mean absolute error was 0.41 eV (46% of the mean size) in rev-vdW-DF2, 0.50 (55%) in r²SCAN+rVV10, 0.35 (39%) in optB88-vdW and 0.16 (18%) in RPBE. On average rev-vdW-DF2 put the 7 from the gas 0.56 eV (77%) too low, the 5 splittings on the surface 0.29 eV (31%) too low and the 3 recombinations 0.28 eV (22%) too high. In rev-vdW-DF2, 29 differences between them of over 0.2 eV (0.87 on average) were 58% off, and 86% had the right sign. So rev-vdW-DF2 missed our pass mark (0.2 eV and 25%, with differences under 50% off and 85% right in sign). RPBE met it. Trends between faces are barely tested. No measured case had a halogen, a precursor or a large ligand, or was on Mo or a silicide.", "Against 9 binding energies of H, O and small molecules on Ru, Rh and Ir, derived from measurements, the mean absolute error was 0.33 eV (29% of the mean size) in rev-vdW-DF2, 0.49 (43%) in r²SCAN+rVV10, 0.33 (29%) in optB88-vdW and 0.29 (25%) in RPBE. In rev-vdW-DF2, all of them were too strong. RPBE's error is mostly that of NH₃ and two alkanes, which it binds too weakly or not at all. In rev-vdW-DF2, 7 differences between them of over 0.2 eV (0.61 on average) were 25% off, and 100% had the right sign. So rev-vdW-DF2 missed our pass mark (0.2 eV and 25%, with differences under 50% off and 85% right in sign). Trends between faces are barely tested. No measured case had a halogen, a precursor or a large ligand, or was on Mo or a compound."], "this_network": {"fragments": 84, "steps": {"with a saddle": 104, "with an estimated top": 5, "dropped, since a fragment of theirs falls apart by itself": 1, "left out for want of a value": 1}, "layers": 13, "left_out": ["C2H5* → CH3* + CH2*"]}, "how_steps_are_given": "Each functional's list is the reaction energy and the barrier (electronic, in eV), and log10 of the rate constant per second at 200, 300 and 400 °C. All are for the bare face, and count from reactants that lie apart, so crowding changes them. A rate is the constant times each reactant's coverage, and a landing's is for one site at its dose's pressure. The bonds and the prefactor are rev-vdW-DF2's, and the prefactor goes with the electronic barrier at 300 °C. The lists of fastest steps rank only scissions, chosen transfers and desorption, and not additions or most other reverse steps, which may be faster.", "cycle": {"simulation": "rev-vdW-DF2's at 375 °C", "outcome": "self-limited growth", "its last cycle's balance for each Ir atom, to two figures, without traces but with side reactions, which an endless supply of gas can make huge": "Ir(EtCp)(chd)(g) + 1.9e+07 N2H4(g) → Ir(s) + 0.42 C6H6(g) + 0.25 C2H4(g) + 8 HCN(g) + 1.6e+07 H2(g) + 1.2e+07 N2(g) + 2 CH4(g) + 1.4e+07 NH3(g)", "route": "One closed route along that cycle's net flows, for one unit of Ir. Others run beside it, so its net reaction needn't be the balance.", "net": {"reaction": "Ir(EtCp)(chd)(g) + 13/2 N2H4(g) → Ir(s) + 13 HCN(g) + 15 H2(g)", "electronic energy, and free energy at 200, 300 and 400 °C with each gas at 1 bar, in eV": {"rev-vdW-DF2": [15.22, -2.81, -5.7, -8.63], "r²SCAN+rVV10": [17.39, -0.63, -3.52, -6.46], "optB88-vdW": [13.83, -4.2, -7.09, -10.03], "RPBE": [12.65, -5.37, -8.26, -11.2]}, "agreement": "The functionals agree on the sign at 300 °C, where they differ by up to 4.74 eV, or 77% of its mean size.", "by_other_methods": {"about": "Enthalpy at 298 K, partly from measurement. The gases and the solid's free atoms are in each method, in Gaussians, with rev-vdW-DF2's vibrations. The atoms condense by their elements' measured enthalpies of sublimation (CRC Handbook, 2000), and a compound forms from its elements in rev-vdW-DF2. It has no spin–orbit coupling, whose lowering of a heavy atom would put deposition further downhill. No rate or simulation uses it. Against the tabulated enthalpies of 12 reductions of gaseous halides and oxides by H₂, the mean absolute error was 0.46 eV (20% of the mean size) in ωB97M-V, 0.55 (23%) in ωB97M(2) and 0.35 (15%) in CCSD(T). So ωB97M-V missed our pass mark (0.5 eV and 15%). On the 26 reactions by which the slabs' methods were checked, the mean absolute error was 0.72 eV (21% of the mean size) in ωB97M-V, 0.85 (25%) in ωB97M(2) and 0.32 (9.4%) in CCSD(T). On the 3 that burn ligands, the mean absolute error was 1.68 eV (2.7% of the mean size) in ωB97M-V, 1.68 (2.7%) in ωB97M(2) and 0.32 (2.1%) in CCSD(T) (on the 1 that gave a value). No scored case had Rh or Ir.", "enthalpy_at_25_°C_eV": {"CCSD(T)": 9.27, "ωB97M-V": 11.14, "ωB97M(2)": 10.63}}}, "doses": [{"dose": "Ir(EtCp)(chd)", "sum": "Ir(EtCp)(chd)(g) → Ir(s) + 4/3 CCCHCHCC* + CHCCHCHC* + 17/3 H2(g)", "steps": [{"step": "Ir(EtCp)(chd)(g) → Ir(EtCp)(chd)*", "rev-vdW-DF2": [-1.62, 0.0, 3.6, 3.6, 3.5], "r²SCAN+rVV10": [-1.98, 0.0, 3.6, 3.6, 3.5], "optB88-vdW": [-1.7, 0.0, 3.6, 3.6, 3.5], "RPBE": [0.07, 0.07, -2.3, -2.0, -1.8]}, {"step": "Ir(EtCp)(chd)* → Ir(chd)* + (EtCp)*", "note": "Its top isn't a converged saddle, but is held where a learned potential's was.", "rev-vdW-DF2": [-4.15, 11.4, 11.6, 11.7], "r²SCAN+rVV10": [-4.49, 0.1, 12.1, 12.1, 12.2], "optB88-vdW": [-4.03, 0.26, 10.4, 10.7, 11.0], "RPBE": [-3.46, 8.0, 8.7, 9.3], "log10_prefactor": 13.0}, {"step": "Ir(chd)* → Ir(cyclo[CH2CHCHCHCHCH])* + H*", "rev-vdW-DF2": [-0.42, 0.44, 8.8, 9.3, 9.6], "r²SCAN+rVV10": [-0.53, 0.36, 9.7, 10.0, 10.2], "optB88-vdW": [-0.35, 0.57, 7.5, 8.2, 8.7], "RPBE": [-0.26, 1.09, 1.8, 3.5, 4.7], "bonds_at_the_saddle": "C–H 1.59 Å", "log10_prefactor": 13.1}, {"step": "(EtCp)* → cyclo[C(CH2CH2)CHCHCHCH]* + H*", "rev-vdW-DF2": [-0.48, 0.44, 8.6, 9.1, 9.6], "r²SCAN+rVV10": [-0.63, 0.37, 9.4, 9.8, 10.1], "optB88-vdW": [-0.4, 0.55, 7.5, 8.2, 8.8], "RPBE": [-0.1, 0.78, 5.0, 6.2, 7.0], "bonds_at_the_saddle": "C–H 1.44 Å", "log10_prefactor": 13.0}, {"step": "cyclo[C(CH2CH2)CHCHCHCH]* → cyclo[C(CH2CH)CHCHCHCH]* + H*", "rev-vdW-DF2": [-0.5, 0.14, 12.5, 12.6, 12.6], "r²SCAN+rVV10": [-0.61, 0.08, 13.0, 13.1, 13.0], "optB88-vdW": [-0.41, 0.22, 11.6, 11.8, 12.0], "RPBE": [-0.41, 0.21, 11.7, 11.9, 12.1], "bonds_at_the_saddle": "C–H 1.50 Å", "log10_prefactor": 13.8}, {"step": "Ir(cyclo[CH2CHCHCHCHCH])* → Ir* + cyclo[CH2CHCHCHCHCH]*", "rev-vdW-DF2": [-0.63, 5.5, 6.6, 7.4], "r²SCAN+rVV10": [-0.69, 0.57, 6.7, 7.5, 8.2], "optB88-vdW": [-0.6, 0.75, 4.7, 5.9, 6.8], "RPBE": [0.01, 1.45, -2.8, -0.2, 1.5], "bonds_at_the_saddle": "Ir–C 3.10 Å", "log10_prefactor": 12.5}, {"step": "cyclo[C(CH2CH)CHCHCHCH]* → cyclo[C(CH2C)CHCHCHCH]* + H*", "rev-vdW-DF2": [-0.14, 7.3, 8.3, 9.1], "r²SCAN+rVV10": [-0.25, 0.63, 7.6, 8.6, 9.3], "optB88-vdW": [-0.1, 0.72, 6.7, 7.8, 8.7], "RPBE": [-0.1, 0.71, 6.8, 7.9, 8.7], "bonds_at_the_saddle": "C–H 1.41 Å", "log10_prefactor": 14.1}, {"step": "cyclo[C(CH2C)CHCHCHCH]* → CHCHCHCHCCH2C*", "rev-vdW-DF2": [0.38, 1.09, 1.7, 3.7, 5.1], "r²SCAN+rVV10": [0.2, 1.07, 1.9, 3.9, 5.2], "optB88-vdW": [1.14, 1.2, 3.2, 4.7], "RPBE": [0.51, 1.13, 1.3, 3.3, 4.7], "bonds_at_the_saddle": "C–C 1.97 Å", "log10_prefactor": 13.3}, {"step": "cyclo[CH2CHCHCHCHCH]* → C6H6* + H*", "rev-vdW-DF2": [7.9, 8.9, 9.6], "r²SCAN+rVV10": [-0.79, 0.56, 8.3, 9.2, 9.8], "optB88-vdW": [-0.61, 7.1, 8.2, 9.0], "RPBE": [-0.57, 0.66, 7.2, 8.3, 9.0], "bonds_at_the_saddle": "C–H 1.33 Å", "log10_prefactor": 14.1}, {"step": "CHCHCHCHCCH2C* → CHCCHCHCCH2C* + H*", "rev-vdW-DF2": [0.13, 11.7, 11.9, 12.1], "r²SCAN+rVV10": [-0.7, 11.3, 11.6, 11.7], "optB88-vdW": [-0.69, 0.12, 11.7, 11.9, 12.1], "RPBE": [-0.7, 0.09, 12.1, 12.2, 12.3], "bonds_at_the_saddle": "C–H 1.35 Å", "log10_prefactor": 13.0}, {"step": "C6H6* → cyclo[CCHCHCHCHCH]* + H*", "rev-vdW-DF2": [0.66, 1.35, -0.1, 2.1, 3.7], "r²SCAN+rVV10": [0.6, 1.35, -0.2, 2.1, 3.7], "optB88-vdW": [0.72, 1.43, -1.0, 1.4, 3.1], "RPBE": [0.72, 1.41, -0.8, 1.6, 3.3], "bonds_at_the_saddle": "C–H 1.55 Å", "log10_prefactor": 14.0}, {"step": "CHCCHCHCCH2C* → CHCCHCHC* + CH2C*", "rev-vdW-DF2": [0.19, 1.16, 2.2, 4.3, 5.7], "r²SCAN+rVV10": [0.15, 1.24, 1.4, 3.6, 5.2], "optB88-vdW": [0.26, 1.11, 2.8, 4.7, 6.1], "RPBE": [0.14, 1.1, 2.9, 4.8, 6.2], "bonds_at_the_saddle": "C–C 2.50 Å", "log10_prefactor": 14.5}, {"step": "cyclo[CCHCHCHCHCH]* → cyclo[CCCHCHCHCH]* + H*", "rev-vdW-DF2": [-0.3, 0.37, 10.4, 10.9, 11.3], "r²SCAN+rVV10": [-0.36, 0.36, 10.4, 11.0, 11.3], "optB88-vdW": [-0.32, 0.37, 10.4, 10.9, 11.3], "RPBE": [-0.43, 0.25, 11.6, 12.0, 12.2], "bonds_at_the_saddle": "C–H 1.44 Å", "log10_prefactor": 14.2}, {"step": "cyclo[CCCHCHCHCH]* → CCHCHCHCHC*", "rev-vdW-DF2": [0.3, 1.7, -4.3, -1.2, 0.9], "r²SCAN+rVV10": [0.23, 1.63, -3.5, -0.6, 1.4], "optB88-vdW": [0.55, 1.75, -4.8, -1.7, 0.5], "RPBE": [0.51, 1.83, -5.7, -2.4, -0.1], "bonds_at_the_saddle": "C–C 2.22 Å", "log10_prefactor": 13.7}, {"step": "CCHCHCHCHC* → CCHCHCHCC* + H*", "rev-vdW-DF2": [-0.34, 8.8, 9.6, 10.1], "r²SCAN+rVV10": [-0.48, 0.42, 9.6, 10.2, 10.6], "optB88-vdW": [-0.32, 0.52, 8.5, 9.3, 9.9], "RPBE": [-0.28, 0.54, 8.2, 9.1, 9.7], "bonds_at_the_saddle": "C–H 1.41 Å", "log10_prefactor": 13.9}, {"step": "CCHCHCHCC* → CCCHCHCC* + H*", "rev-vdW-DF2": [-0.34, 8.9, 9.7, 10.2], "r²SCAN+rVV10": [-0.48, 0.42, 9.7, 10.3, 10.7], "optB88-vdW": [-0.32, 0.53, 8.5, 9.3, 9.9], "RPBE": [-0.27, 0.56, 8.2, 9.0, 9.7], "bonds_at_the_saddle": "C–H 1.41 Å", "log10_prefactor": 14.0}, {"step": "CH2C* → CHC* + H*", "rev-vdW-DF2": [-0.34, 0.41, 9.7, 10.2, 10.6], "r²SCAN+rVV10": [-0.43, 0.37, 10.1, 10.6, 10.9], "optB88-vdW": [-0.3, 0.44, 9.3, 9.9, 10.4], "RPBE": [-0.23, 0.5, 8.7, 9.5, 10.0], "bonds_at_the_saddle": "C–H 1.44 Å", "log10_prefactor": 13.8}, {"step": "CHC* → CH* + C*", "times": "1/3", "rev-vdW-DF2": [-0.58, 1.35, -0.8, 1.6, 3.3], "r²SCAN+rVV10": [-0.71, 1.35, -0.9, 1.6, 3.3], "optB88-vdW": [-0.47, 1.4, -1.4, 1.1, 2.9], "RPBE": [-0.56, 1.35, -0.8, 1.6, 3.3], "bonds_at_the_saddle": "C–C 1.95 Å", "log10_prefactor": 13.5}, {"step": "2 CHC* → CCHCHC*", "times": "1/3", "rev-vdW-DF2": [0.29, 1.6, -4.2, -1.2, 0.9], "r²SCAN+rVV10": [0.35, 1.71, -5.4, -2.2, 0.0], "optB88-vdW": [0.3, 1.59, -4.2, -1.2, 0.9], "RPBE": [0.27, 1.64, -4.6, -1.6, 0.6], "bonds_at_the_saddle": "C–C 2.00 Å", "log10_prefactor": 12.8}, {"step": "CH* → C* + H*", "times": "1/3", "rev-vdW-DF2": [0.09, 1.03, 3.5, 5.2, 6.5], "r²SCAN+rVV10": [0.01, 1.06, 3.3, 5.0, 6.3], "optB88-vdW": [0.13, 1.09, 2.9, 4.8, 6.1], "RPBE": [0.14, 1.08, 3.0, 4.8, 6.1], "bonds_at_the_saddle": "C–H 1.46 Å", "log10_prefactor": 14.3}, {"step": "CCHCHC* + C* → CCHCHCC*", "times": "1/3", "rev-vdW-DF2": [0.43, 1.81, -6.1, -2.7, -0.4], "r²SCAN+rVV10": [0.5, 2.0, -8.0, -4.4, -1.7], "optB88-vdW": [0.3, 1.79, -5.9, -2.6, -0.2], "RPBE": [0.45, 1.8, -5.9, -2.6, -0.3], "bonds_at_the_saddle": "C–C 1.87 Å", "log10_prefactor": 13.2}, {"step": "CCHCHCC* + C* → CCCHCHCC*", "times": "1/3", "rev-vdW-DF2": [0.0, 1.39, -1.9, 0.7, 2.5], "r²SCAN+rVV10": [0.08, 1.5, -3.1, -0.3, 1.7], "optB88-vdW": [0.0, 1.34, -1.3, 1.2, 2.9], "RPBE": [0.02, 1.42, -2.1, 0.5, 2.3], "bonds_at_the_saddle": "C–C 2.22 Å", "log10_prefactor": 12.9}, {"step": "2 H* → H2*, with no saddle by assumption", "times": "17/3", "note": "Many starts of H2* fell apart as they relaxed on the learned potential PET-MAD, so the simulation lets it split and rejoin with no saddle, beside any path that has one. DFT didn't test that.", "reaction_energy_eV": {"rev-vdW-DF2": 1.24, "r²SCAN+rVV10": 1.51, "optB88-vdW": 1.13, "RPBE": 1.04}}, {"step": "H2* → H2(g)", "times": "17/3", "rev-vdW-DF2": [0.05, 0.05, 11.7, 11.6, 11.6], "r²SCAN+rVV10": [0.07, 0.07, 11.5, 11.5, 11.4], "optB88-vdW": [0.06, 0.06, 11.5, 11.5, 11.5], "RPBE": [-0.03, 0.0, 12.6, 12.3, 12.2], "log10_prefactor": 12.1}, {"step": "Ir* → Ir(s)", "reaction_energy_eV": {"rev-vdW-DF2": -0.85, "r²SCAN+rVV10": -0.91, "optB88-vdW": -0.74, "RPBE": -0.7}}]}, {"dose": "N2H4", "sum": "4/3 CCCHCHCC* + CHCCHCHC* + 13/2 N2H4(g) → 13 HCN(g) + 28/3 H2(g)", "steps": [{"step": "CCCHCHCC* → CCHCHCC* + C*", "times": "4/3", "rev-vdW-DF2": [0.0, 1.39, -1.4, 1.2, 2.9], "r²SCAN+rVV10": [-0.08, 1.42, -1.7, 0.9, 2.8], "optB88-vdW": [0.0, 1.33, -0.7, 1.7, 3.4], "RPBE": [-0.02, 1.39, -1.4, 1.1, 2.9], "bonds_at_the_saddle": "C–C 2.22 Å", "log10_prefactor": 13.4}, {"step": "CHCCHCHC* → CHCHC* + CHC*", "rev-vdW-DF2": [0.35, 1.71, -3.9, -0.8, 1.4], "r²SCAN+rVV10": [0.28, 1.8, -4.8, -1.6, 0.7], "optB88-vdW": [0.35, 1.64, -3.1, -0.1, 1.9], "RPBE": [0.32, 1.62, -2.9, 0.0, 2.1], "bonds_at_the_saddle": "C–C 2.16 Å", "log10_prefactor": 14.2}, {"step": "CCHCHCC* → CCHCHC* + C*", "times": "4/3", "rev-vdW-DF2": [-0.43, 1.38, -0.4, 2.0, 3.8], "r²SCAN+rVV10": [-0.5, 1.5, -1.7, 1.0, 2.9], "optB88-vdW": [-0.3, 1.49, -1.6, 1.1, 3.0], "RPBE": [-0.45, 1.35, -0.1, 2.3, 4.0], "bonds_at_the_saddle": "C–C 1.87 Å", "log10_prefactor": 14.2}, {"step": "CCHCHC* → 2 CHC*", "times": "4/3", "rev-vdW-DF2": [-0.29, 1.3, 0.1, 2.4, 4.0], "r²SCAN+rVV10": [-0.35, 1.35, -0.5, 1.9, 3.6], "optB88-vdW": [-0.3, 1.29, 0.2, 2.5, 4.1], "RPBE": [-0.27, 1.37, -0.6, 1.8, 3.5], "bonds_at_the_saddle": "C–C 2.00 Å", "log10_prefactor": 13.9}, {"step": "N2H4(g) → N2H4*", "times": "13/2", "rev-vdW-DF2": [-1.96, 0.0, 5.2, 5.1, 5.1], "r²SCAN+rVV10": [-2.23, 0.0, 5.2, 5.1, 5.1], "optB88-vdW": [-1.9, 0.0, 5.2, 5.1, 5.1], "RPBE": [-1.03, 0.0, 5.2, 5.1, 5.1]}, {"step": "CHCHC* → CHC* + CH*", "rev-vdW-DF2": [-0.79, 1.01, 3.0, 4.8, 6.1], "r²SCAN+rVV10": [-0.9, 0.97, 3.4, 5.1, 6.3], "optB88-vdW": [1.04, 2.7, 4.5, 5.8], "RPBE": [-0.76, 1.05, 2.6, 4.5, 5.8], "bonds_at_the_saddle": "C–C 1.99 Å", "log10_prefactor": 13.7}, {"step": "N2H4* → NH2NH* + H*", "times": "13/2", "rev-vdW-DF2": [-0.38, 0.66, 8.0, 8.9, 9.5], "r²SCAN+rVV10": [-0.48, 0.71, 7.4, 8.4, 9.2], "optB88-vdW": [-0.36, 0.69, 7.7, 8.7, 9.3], "RPBE": [-0.25, 0.7, 7.6, 8.6, 9.3], "bonds_at_the_saddle": "N–H 1.49 Å", "log10_prefactor": 14.7}, {"step": "NH2NH* → NHNH* + H*", "times": "13/2", "rev-vdW-DF2": [-0.85, 0.7, 7.4, 8.4, 9.1], "r²SCAN+rVV10": [-0.95, 0.71, 7.3, 8.4, 9.1], "optB88-vdW": [-0.79, 0.76, 6.8, 7.9, 8.7], "RPBE": [-0.74, 0.8, 6.3, 7.5, 8.4], "bonds_at_the_saddle": "N–H 1.39 Å", "log10_prefactor": 14.6}, {"step": "NHNH* → 2 NH*", "times": "13/2", "rev-vdW-DF2": [-0.54, 0.55, 8.4, 9.3, 9.9], "r²SCAN+rVV10": [-0.63, 0.62, 7.6, 8.6, 9.4], "optB88-vdW": [-0.51, 0.51, 8.8, 9.6, 10.2], "RPBE": [-0.46, 0.55, 8.4, 9.3, 9.9], "bonds_at_the_saddle": "N–N 2.04 Å", "log10_prefactor": 14.1}, {"step": "NH* → H* + N*", "times": "13", "rev-vdW-DF2": [0.27, 1.15, 2.8, 4.6, 5.9], "r²SCAN+rVV10": [0.26, 1.22, 2.0, 4.0, 5.4], "optB88-vdW": [0.3, 1.16, 2.7, 4.5, 5.8], "RPBE": [0.26, 1.09, 3.4, 5.1, 6.3], "bonds_at_the_saddle": "N–H 1.43 Å", "log10_prefactor": 14.7}, {"step": "CHC* + H* → C2H2*", "times": "14/3", "rev-vdW-DF2": [-0.21, 0.73, 5.1, 6.5, 7.4], "r²SCAN+rVV10": [-0.11, 0.81, 4.2, 5.8, 6.8], "optB88-vdW": [-0.27, 0.73, 5.1, 6.5, 7.4], "RPBE": [-0.26, 0.72, 5.2, 6.6, 7.5], "bonds_at_the_saddle": "C–H 1.47 Å", "log10_prefactor": 12.9}, {"step": "C2H2* → 2 CH*", "times": "14/3", "rev-vdW-DF2": [-0.46, 1.28, 0.3, 2.6, 4.2], "r²SCAN+rVV10": [-0.61, 1.28, 0.4, 2.7, 4.3], "optB88-vdW": [-0.34, 1.27, 0.4, 2.7, 4.3], "RPBE": [-0.44, 1.28, 0.3, 2.6, 4.2], "bonds_at_the_saddle": "C–C 2.02 Å", "log10_prefactor": 13.9}, {"step": "CH* → C* + H*", "times": "31/3", "values": "as above"}, {"step": "C* + N* → CN*", "times": "13", "rev-vdW-DF2": [0.03, 1.57, -4.4, -1.4, 0.6], "r²SCAN+rVV10": [0.06, 1.68, -5.6, -2.4, -0.2], "optB88-vdW": [-0.06, 1.44, -2.9, -0.2, 1.7], "RPBE": [0.01, 1.53, -3.9, -1.0, 1.0], "bonds_at_the_saddle": "C–N 2.01 Å", "log10_prefactor": 12.4}, {"step": "CN* + H* → HCN*", "times": "13", "rev-vdW-DF2": [0.0, 0.71, 5.2, 6.6, 7.5], "r²SCAN+rVV10": [0.14, 0.79, 4.3, 5.8, 6.9], "optB88-vdW": [-0.03, 0.71, 5.2, 6.5, 7.5], "RPBE": [-0.03, 0.72, 5.2, 6.5, 7.5], "bonds_at_the_saddle": "C–H 1.44 Å", "log10_prefactor": 12.8}, {"step": "HCN* → HCN(g)", "times": "13", "rev-vdW-DF2": [2.28, 2.28, -6.6, -2.4, 0.5], "r²SCAN+rVV10": [2.52, 2.52, -9.1, -4.5, -1.3], "optB88-vdW": [2.14, 2.14, -5.0, -1.2, 1.6], "RPBE": [1.49, 1.49, 1.9, 4.6, 6.4], "log10_prefactor": 17.6}, {"step": "2 H* → H2*, with no saddle by assumption", "times": "28/3", "values": "as above"}, {"step": "H2* → H2(g)", "times": "28/3", "values": "as above"}]}]}, "competing_reactions": {"fastest_steps_of_each_reactant_and_ligand": {"Ir(EtCp)(chd)*": [{"step": "Ir(EtCp)(chd)* → Ir(chd)* + (EtCp)*", "values": "as above"}, {"step": "Ir(EtCp)(chd)* + H* → Ir(chd)* + EtCpH*", "note": "Its top isn't a converged saddle, but is held where a learned potential's was.", "rev-vdW-DF2": [-3.43, 0.13, 11.3, 11.4, 11.4], "r²SCAN+rVV10": [-3.65, 0.02, 12.4, 12.3, 12.2], "optB88-vdW": [-3.37, 0.25, 10.0, 10.3, 10.5], "RPBE": [-2.7, 0.52, 7.2, 7.9, 8.5], "log10_prefactor": 12.5}, {"step": "Ir(EtCp)(chd)* → Ir(cyclo[C(CH2CH2)CHCHCHCH])(chd)* + H*", "rev-vdW-DF2": [-4.17, 7.8, 8.5, 9.1], "r²SCAN+rVV10": [-4.68, 0.47, 9.0, 9.6, 10.0], "optB88-vdW": [-3.91, 0.8, 5.5, 6.7, 7.5], "RPBE": [-2.42, 1.13, 2.0, 3.8, 5.0], "bonds_at_the_saddle": "C–H 1.42 Å", "log10_prefactor": 13.7}, {"step": "Ir(EtCp)(chd)* → Ir(EtCp)(chd)(g)", "rev-vdW-DF2": [1.62, 1.62, 0.9, 3.8, 5.8], "r²SCAN+rVV10": [1.98, 1.98, -2.9, 0.7, 3.2], "optB88-vdW": [1.7, 1.7, 0.1, 3.1, 5.2], "RPBE": [-0.07, 0.0, 13.0, 13.1, 13.1], "log10_prefactor": 18.1}], "N2H4*": [{"step": "N2H4* → 2 NH2*", "rev-vdW-DF2": [-2.11, 0.26, 11.2, 11.6, 11.8], "r²SCAN+rVV10": [-2.27, 0.35, 10.2, 10.8, 11.2], "optB88-vdW": [-2.13, 0.22, 11.6, 11.9, 12.2], "RPBE": [-2.05, 0.23, 11.5, 11.9, 12.1], "bonds_at_the_saddle": "N–N 1.86 Å", "log10_prefactor": 13.9}, {"step": "N2H4* → NH2NH* + H*", "values": "as above"}, {"step": "N2H4* → N2H4(g)", "rev-vdW-DF2": [1.96, 1.96, -2.6, 0.9, 3.3], "r²SCAN+rVV10": [2.23, 2.23, -5.4, -1.4, 1.3], "optB88-vdW": [1.9, 1.9, -2.0, 1.4, 3.7], "RPBE": [1.03, 1.03, 7.3, 9.0, 10.2], "log10_prefactor": 18.1}], "(EtCp)*": [{"step": "(EtCp)* → cyclo[C(CH2CH2)CHCHCHCH]* + H*", "values": "as above"}], "chd*": [{"step": "chd* → cyclo[CH2CHCHCHCHCH]* + H*", "rev-vdW-DF2": [-0.93, 0.12, 12.5, 12.6, 12.6], "r²SCAN+rVV10": [-1.1, 0.04, 13.0, 13.1, 13.1], "optB88-vdW": [-0.86, 0.19, 11.8, 12.0, 12.1], "RPBE": [-0.76, 0.24, 11.3, 11.6, 11.8], "bonds_at_the_saddle": "C–H 1.39 Å", "log10_prefactor": 13.7}, {"step": "chd* → chd(g)", "rev-vdW-DF2": [2.98, 2.98, -13.1, -7.6, -3.8], "r²SCAN+rVV10": [3.4, 3.4, -17.4, -11.2, -6.8], "optB88-vdW": [2.84, 2.84, -11.6, -6.3, -2.7], "RPBE": [1.36, 1.36, 4.2, 6.7, 8.4], "log10_prefactor": 18.7}]}, "the_precursor_alone": {"about": "One dose and purge of the precursor on the clean face at 400 °C, in rev-vdW-DF2's simulation.", "gases_given_off_less_taken_up_per_nm2": {"H2(g)": 7.9, "Ir(EtCp)(chd)(g)": -1.4, "C6H6(g)": 0.34}, "left_on_each_nm2": {"CCCHCHCC*": 2.2, "CHCCHCHC*": 0.52, "C*": 0.23, "CCHCHC*": 0.057}, "one_of_its_routes": "Ir(EtCp)(chd)(g) → Ir(s) + C6H6(g) + 1/3 CCCHCHCC* + CHCCHCHC* + 11/3 H2(g)", "steps": [{"step": "Ir(EtCp)(chd)(g) → Ir(EtCp)(chd)*", "values": "as above"}, {"step": "Ir(EtCp)(chd)* → Ir(chd)* + (EtCp)*", "values": "as above"}, {"step": "Ir(chd)* → Ir(cyclo[CH2CHCHCHCHCH])* + H*", "values": "as above"}, {"step": "(EtCp)* → cyclo[C(CH2CH2)CHCHCHCH]* + H*", "values": "as above"}, {"step": "cyclo[C(CH2CH2)CHCHCHCH]* → cyclo[C(CH2CH)CHCHCHCH]* + H*", "values": "as above"}, {"step": "Ir(cyclo[CH2CHCHCHCHCH])* → Ir* + cyclo[CH2CHCHCHCHCH]*", "values": "as above"}, {"step": "cyclo[C(CH2CH)CHCHCHCH]* → cyclo[C(CH2C)CHCHCHCH]* + H*", "values": "as above"}, {"step": "cyclo[C(CH2C)CHCHCHCH]* → CHCHCHCHCCH2C*", "values": "as above"}, {"step": "cyclo[CH2CHCHCHCHCH]* → C6H6* + H*", "values": "as above"}, {"step": "CHCHCHCHCCH2C* → CHCCHCHCCH2C* + H*", "values": "as above"}, {"step": "CHCCHCHCCH2C* → CHCCHCHC* + CH2C*", "values": "as above"}, {"step": "C6H6* → C6H6(g)", "rev-vdW-DF2": [3.11, 3.11, -15.5, -9.8, -5.8], "r²SCAN+rVV10": [3.58, 3.58, -20.5, -13.9, -9.3], "optB88-vdW": [2.9, 2.9, -13.3, -8.0, -4.3], "RPBE": [1.42, 1.42, 2.5, 5.0, 6.8], "log10_prefactor": 17.5}, {"step": "CH2C* → CHC* + H*", "values": "as above"}, {"step": "CHC* → CH* + C*", "times": "1/3", "values": "as above"}, {"step": "2 CHC* → CCHCHC*", "times": "1/3", "values": "as above"}, {"step": "CH* → C* + H*", "times": "1/3", "values": "as above"}, {"step": "CCHCHC* + C* → CCHCHCC*", "times": "1/3", "values": "as above"}, {"step": "CCHCHCC* + C* → CCCHCHCC*", "times": "1/3", "values": "as above"}, {"step": "2 H* → H2*, with no saddle by assumption", "times": "11/3", "values": "as above"}, {"step": "H2* → H2(g)", "times": "11/3", "values": "as above"}, {"step": "Ir* → Ir(s)", "values": "as above"}]}, "by_thermodynamics": {"about": "Each reactant's most favourable overall reaction by itself or with the film, whatever its rate, among the calculated solids and this network's gases, by rev-vdW-DF2's free energy at 300 °C.", "Ir(EtCp)(chd)": {"reaction": "Ir(EtCp)(chd)(g) → Ir(s) + 35/4 C(s) + 17/4 CH4(g)", "electronic energy, and free energy at 200, 300 and 400 °C with each gas at 1 bar, in eV": {"rev-vdW-DF2": [-5.58, -7.75, -8.15, -8.54], "r²SCAN+rVV10": [-5.75, -7.93, -8.33, -8.71], "optB88-vdW": [-5.77, -7.94, -8.34, -8.73], "RPBE": [-4.66, -6.84, -7.24, -7.62]}, "agreement": "The functionals agree on the sign at 300 °C, where they differ by up to 1.10 eV, or 14% of its mean size."}, "N2H4": {"reaction": "N2H4(g) → 2 H2(g) + N2(g)", "electronic energy, and free energy at 200, 300 and 400 °C with each gas at 1 bar, in eV": {"rev-vdW-DF2": [-0.21, -1.88, -2.13, -2.38], "r²SCAN+rVV10": [-0.06, -1.73, -1.98, -2.23], "optB88-vdW": [-0.34, -2.0, -2.25, -2.51], "RPBE": [-0.4, -2.07, -2.32, -2.57]}, "agreement": "The functionals agree on the sign at 300 °C, where they differ by up to 0.34 eV, or 16% of its mean size."}}, "decomposition_in_the_gas": {"method": "Single points in Gaussian bases in our DFT code, on PBE0-D3(BJ) structures, for the single steps that a search with the learned potential OrbMol-v2 found likeliest. Saddles have transition-state theory's rates, and bonds that break without one a ceiling, from rejoining at every collision. The rates are for 10 Pa of the vapour in 100 Pa of N2, and are forward ones alone, so less is lost where the products rejoin. Surfaces, chains and routes of several steps aren't counted, and can be far faster. Against 5 measured rates of silanes' and aluminium alkyls' eliminations at high pressure, the rates were off by a mean factor of 18.1 in ωB97M-V, 19.8 in PBE0-D3(BJ) and 86.0 in r²SCAN-D4. As free-energy barriers, in ωB97M-V, 8 differences between them of over 0.2 eV (0.68 on average) were 29% off, and 100% had the right sign. So ωB97M-V missed our pass mark (tenfold, with differences under 50% off and 85% right in sign). No transition metal's rate was checked, nor the slowing at low pressure. These rates aren't in the simulation.", "Ir(EtCp)(chd)": {"fastest_at_400_°C": "Ir(EtCp)(chd) → Ir(cyclo[C(CH2)CHCHCHCH])(chd) + CH3", "doubts": ["A cyclic diene can pass its hydrogens to the metal and on to another ligand, or lose them as H2, in several steps, which the total lacks."], "log10 of a ceiling on the calculated channels' forward rate per second at 200, 300 and 400 °C": {"ωB97M-V": [-18.8, -12.1, -7.4], "PBE0-D3(BJ)": [-17.1, -10.7, -6.2], "r²SCAN-D4": [-13.6, -7.8, -3.8], "ωB97M(2)": [-19.1, -12.3, -7.6], "CCSD(T)": [-18.1, -11.6, -7.0]}}, "N2H4": {"fastest_at_400_°C": "N2H4 → 2 NH2", "doubts": ["The total lacks N2H4 → NHNH + H2, which has no rate but may be faster."], "log10 of a ceiling on the calculated channels' forward rate per second at 200, 300 and 400 °C": {"ωB97M-V": [-16.7, -11.6, -8.0], "PBE0-D3(BJ)": [-16.1, -11.1, -7.6], "r²SCAN-D4": [-13.5, -9.0, -5.9], "ωB97M(2)": [-16.8, -11.7, -8.1], "CCSD(T)": [-15.6, -10.7, -7.3]}}}}, "simulated_growth": {"about": "Simulated every 25 °C. Growth is the metal's atoms a nm² in the last cycle, and counts from 0.15. It's unlimited, as in chemical vapour deposition, if it's over 30 or if a dose of the precursor by itself still deposits over a quarter as much after 200 to 1,900 s of it, on the shared steps, which lack any traps or routes that this cycle's add. That deposit may then still be changing, by tenfold or more. What one reactant deposits otherwise is named at about that share, and etching is a net loss of the metal. Such rates assume an endless supply of gas. Self-limited growth needn't be saturated, since the cycle may clear the residues that stop a reactant by itself. A window is where growth is self-limited, the metal's share of the deposit is within 9 at.% of the film's, the precursor doesn't go on depositing with its residues, and no foreign solid is named. One is named only if it's favoured at the end of every dose (in unlimited growth, of the precursor's), among the elements and the incomplete set of compounds, nearly all binary, that were calculated. The face also has to hold over one atom a nm² of each of its foreign elements, even if only in whole ligands, so a solid may be favoured within a window too. Of several, the one that gains most for each of its atoms is named, though another may be more stable. Where the cycles swing, and no solid passes that test in all of them, one that passes it in over half of them is named. All four functionals put every checked deposition from a halide, a carbonyl or RuO4 too far uphill, by about half of its enthalpy's mean size, so a lack of growth, or etching, may be false even where they agree.", "doubt": "The precursor's carbon has no sink in the model's main runs, so any that stays shuts the face, and limits the growth by assumption. A lack of deposition by the precursor alone, or a window's upper end, is therefore no sign that it's stable. In the other limit, if its carbon can also become graphite with no barrier, which may be too easy, the precursor alone first goes on depositing at 300 °C in rev-vdW-DF2. Only bare C atoms and chains become graphite, so any other fragments can jam the face, and delay that by over 100 K. At 325 °C in r²SCAN+rVV10; 300 to 325 °C in optB88-vdW the cycles don't settle, but swing, and their mean is given. Such swings need the model's uniform layer, and may not be real. Whether rev-vdW-DF2 has a window rests on which adsorbates are assumed to crowd each other.", "rev-vdW-DF2": {"outcomes": {"50 to 300 °C": "no growth of Ir, with solid C favoured", "325 to 650 °C": "self-limited growth"}, "°C": [100, 150, 200, 250, 300, 350, 400], "Ir in a cycle": [0, 0, 0, 0, 0.058, 0.93, 0.99], "Ir from the precursor alone, with no sink for its carbon": [0, 0, 0, 0, 0, 0, 0], "Ir from the precursor alone, if its residues can form solids, and its carbon graphite, with no barrier": [0, 0, 0, 0, 0.44, 5.4, 28], "C left in broken ligands by its first dose": [19, 18, 18, 17, 17, 17, 16], "at_300_°C_where_the_cycles_give_no_growth": {"left_on_each_nm2": {"C*": 6.6, "CHCCHCHC*": 0.081}, "most_limiting_step": "NHNH* → NHN* + H*, in the dose and purge of N2H4. Its barrier on the bare face is 1.15 eV. Made ten times faster both ways, it raises the growth a few cycles later from 0.058 to 0.17, the most of 42 tried that pile up no residue. Over the last 20 of 200 more cycles the mean growth is 0.17 with that haste, and 0.058 without."}}, "r²SCAN+rVV10": {"outcomes": {"50 to 100 °C": "no growth of Ir", "125 to 325 °C": "no growth of Ir, with solid C favoured", "350 to 650 °C": "self-limited growth"}, "°C": [100, 150, 200, 250, 300, 350, 400], "Ir in a cycle": [0, 0, 0, 0, 0, 0.29, 1.2], "Ir from the precursor alone, with no sink for its carbon": [0, 0, 0, 0, 0, 0, 0], "Ir from the precursor alone, if its residues can form solids, and its carbon graphite, with no barrier": [0, 0, 0, 0, 0, 9.8], "where_the_layer_swings_from_cycle_to_cycle_so_that_the_last_ones'_mean_is_given": "325 °C", "C left in broken ligands by its first dose": [24, 24, 24, 22, 18, 18, 18], "at_325_°C_where_the_cycles_give_no_growth": {"left_on_each_nm2": {"CHCCHCHC*": 2.5, "CCHCHC*": 1.1, "CCHCHCC*": 0.084}}}, "optB88-vdW": {"outcomes": {"50 °C": "no growth of Ir", "75 to 275 °C": "no growth of Ir, with solid C favoured", "300 °C": "self-limited growth, with solid C favoured", "325 to 650 °C": "self-limited growth"}, "°C": [100, 150, 200, 250, 300, 350, 400], "Ir in a cycle": [0, 0, 0, 0, 0.18, 1.6, 1.5], "Ir from the precursor alone, with no sink for its carbon": [0, 0, 0, 0, 0, 0, 0], "Ir from the precursor alone, if its residues can form solids, and its carbon graphite, with no barrier": [0, 0, 0, 0, 1.2, 6.7, 44], "still_changing_in_the_last_cycle": "75 °C", "where_the_layer_swings_from_cycle_to_cycle_so_that_the_last_ones'_mean_is_given": "300 to 325 °C", "C left in broken ligands by its first dose": [18, 18, 17, 17, 17, 17, 16], "at_275_°C_where_the_cycles_give_no_growth": {"left_on_each_nm2": {"CHCCHCHC*": 2.4, "CCHCHCC*": 0.44, "CCCHCHCC*": 0.16}, "most_limiting_step": "CCHCHCC* → CCHCHC* + C*, in the dose and purge of N2H4. Its barrier on the bare face is 1.49 eV. Made ten times faster both ways, it raises the growth a few cycles later from 0.00062 to 0.0031, the most of 10 tried that pile up no residue. Over the last 20 of 200 more cycles the mean growth is 0.0011 with that haste, and 0.00048 without."}}, "RPBE": {"outcomes": {"50 to 650 °C": "no growth of Ir"}, "°C": [100, 150, 200, 250, 300, 350, 400], "Ir in a cycle": [0, 0, 0, 0, 0, 0, 0], "Ir from the precursor alone, with no sink for its carbon": [0, 0, 0, 0, 0, 0, 0], "Ir from the precursor alone, if its residues can form solids, and its carbon graphite, with no barrier": [0, 0, 0, 0, 0, 0, 0], "C left in broken ligands by its first dose": [0, 0, 0, 0, 0, 0, 0], "at_400_°C_where_the_cycles_give_no_growth": {"left_on_each_nm2": {}, "most_limiting_step": "Ir(EtCp)(chd)* → Ir(chd)* + (EtCp)*, in the dose and purge of Ir(EtCp)(chd). Its barrier on the bare face is 0.49 eV. Made ten times faster both ways, it raises the growth a few cycles later from 7e-05 to 0.00065, the most of 50 tried that pile up no residue. Over the last 20 of 200 more cycles the mean growth is 0.00065 with that haste, and 7e-05 without."}}, "rev-vdW-DF2, if every adsorbate crowds every other": {"50 °C": "no growth of Ir", "75 to 400 °C": "no growth of Ir, with solid C favoured", "425 to 650 °C": "self-limited growth"}}, "one_simulated_cycle": {"about": "Cycle 8 of rev-vdW-DF2's simulation at 375 °C, on each nm². Only the largest amounts are given.", "doses": [{"dose": "Ir(EtCp)(chd)", "gases_given_off_less_taken_up": {"H2(g)": 5.1, "Ir(EtCp)(chd)(g)": -0.98, "C6H6(g)": 0.41}, "left_after_its_purge": {"C*": 2.3, "CCCHCHCC*": 1.6, "CHCCHCHC*": 0.31}}, {"dose": "N2H4", "gases_given_off_less_taken_up": {"N2H4(g)": -18000000, "H2(g)": 16000000, "NH3(g)": 14000000, "N2(g)": 11000000, "HCN(g)": 7.8, "CH4(g)": 2.0, "C2H4(g)": 0.25}, "left_after_its_purge": {"C*": 3.0}}]}, "simulated_window_up_to_400_°C": {"rev-vdW-DF2": "325 to 400 °C", "r²SCAN+rVV10": "350 to 400 °C", "optB88-vdW": "325 to 400 °C", "RPBE": "none", "agreement": "The functionals disagree on whether there is one.", "rev-vdW-DF2, if every adsorbate crowds every other": "none", "rev-vdW-DF2, if the steps whose tops weren't found have no barrier": "325 to 400 °C", "what the precursor's own deposition leaves of each window if its carbon can also become graphite with no barrier": {"rev-vdW-DF2": "none", "r²SCAN+rVV10": "none", "optB88-vdW": "none"}, "caveat": "Within rev-vdW-DF2's window, a long dose of the precursor by itself favours solid C. It might go on decomposing on that solid, which the model can't show, so a real window may end far lower.", "solids_within_a_cycle": "At 375 °C rev-vdW-DF2 favours solid C after Ir(EtCp)(chd), by 0.78 eV an atom. The model keeps such atoms on top, for another dose to remove, so a real film may be less pure, or that solid.", "self-limited growth, without the window's other conditions": {"rev-vdW-DF2": "325 to 400 °C", "r²SCAN+rVV10": "350 to 400 °C", "optB88-vdW": "300 to 400 °C", "RPBE": "none"}}}